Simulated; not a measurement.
{"formula": "TmPd2Si2", "space_group": "I4/mmm", "property": "surface energy and work function", "of": {"face": "(1 0 3)", "termination": "Pd, with Si at 0.25 Å beneath it as cut"}, "method": {"name": "r²SCAN on a slab", "program": "our DFT code", "known_error": "In our r²SCAN tests, work functions were 0.2 eV too low on average and up to 0.7 (37 faces of 16 crystals), and five elements' mean surface energies within 21% of measurement; compounds' are untested."}, "notes": ["The surface stress is rough: in our test on one face of a metal, it went from 0.8 to 1.9 N/m with the mesh and the thickness.", "The slab is bare and stoichiometric. A learned potential (PET-OMat) chose its cut and starting positions, from which r²SCAN relaxed it. A reconstruction may have been missed, and no other thickness was tried.", "The remaining notes are on the crystal's structure and ground state.", "Tm is calculated as trivalent, with its 4f electrons held in the core, so their moment and levels are left out. Its PAW file is pslibrary's, regenerated with an added f projector that was set by agreement with VASP."], "values": {"surface_energy_J_per_m2": 1.4, "work_function_eV": 4.22, "tensile_surface_stress_averaged_over_directions_N_per_m": 1.2, "outer_atoms_move_out_from_slab_middle_A": {"Pd": -0.27}}, "structure": {"cell": {"a": 4.098, "c": 9.902}, "sites": [["Tm", "2a", 0, 0, 0], ["Pd", "4d", 0, 0.5, 0.25], ["Si", "4e", 0, 0, 0.3842]], "relaxed_in": "r²SCAN", "starting_structure": "a calculated one from the Materials Project", "slab": {"atoms": 30, "thickness_A": 15.4, "surface_cell": {"a": 4.1, "b": 8.15, "gamma": 104.6}}}, "ground_state": {"method": "r²SCAN", "program": "our DFT code", "energy_above_hull_meV_per_atom": 0, "magnetic_order_without_4f_moments": "none"}, "notes_on_the_results": {"notes": ["The cut breaks 18.6 Tm–Pd (3.21 Å), 12.4 Tm–Si (3.12 Å), 6.2 Pd–Pd (2.90 Å), 6.2 Pd–Si (2.44 Å) and 3.1 Si–Si (2.29 Å) bonds per nm², for the two new faces together."]}, "run_times": {"this_property": ["The learned potential PET-OMat, first guess at the structure, which DFT may not use (5 atoms): 11 s on 4 vCPUs (AMD EPYC).", "The learned potential PET-OMat, screening and relaxations of candidate slabs, 4 runs (at most 112 atoms): from 28 s (1 face) to 2.1 min (12 faces) on 16 vCPUs (AMD EPYC), summing to 4.0 min.", "Our DFT code, r²SCAN relaxation in a fixed cell, 6 runs (cell with vacuum): from 14 s (15 atoms, 81 k-points, 5 steps) to 89 s (40 atoms, 36 k-points, 5 steps) on 16 vCPUs (AMD EPYC), summing to 5.2 min.", "Our DFT code, r²SCAN single point, 8 runs: from 20 s (10 atoms, 1,372 k-points) to 2.2 min (40 atoms, 84 k-points, cell with vacuum) on 16 vCPUs (AMD EPYC), summing to 7.9 min.", "Our DFT code, r²SCAN single point, 4 runs: from 18 s (5 atoms, 14×14×14 k-mesh) to 71 s (5 atoms, 2,548 k-points) on 4 vCPUs (AMD EPYC), summing to 3.2 min.", "Together these used 4.8 vCPU-hours.", "These runs were for 6 cuts of its faces together."]}}